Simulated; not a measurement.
{"subject": "A step of wet etching: the Si–C bond of Si(OH)₃–CH₂NH₂, attacked in water by HF₂⁻, with 3 further water molecules", "context": "The cluster is a free molecule that stands for one site of a low-k film, as made or after a plasma, with no lattice to hold it. The etchant is met in buffered and dilute HF. Clusters and etchants are crossed systematically, so this needn't be a workable etch, and one step's rate isn't a film's etch rate.", "cluster_smiles": "N[CH2:2][Si:1](O)(O)O", "etchant_smiles": "[F-:3].F", "numbered_atoms": "1 is the centre, 2 leaves it, and 3 or an atom like it attacks. Protons on N, O, S and halogens are free to move, so the names are of the starting forms.", "total_charge": -1, "method": {"search": "A learned potential (OrbMol-v2), with a correction for the solvent that we fitted to DFT, searched at random for the complexes, intermediates and saddles, with protons passing directly or by way of the other molecules. It kept only paths on which the named etchant breaks the named bond, though a water may bind the centre too, and which leave the cluster's other bonds whole. So an attack by another of the molecules, on another bond or on a capping group may be faster. Most of that search ran on a quicker network that we taught to copy the potential, which then refined the lowest. All structures are closed shells, so no path by way of radicals, or of the solid's own electrons and holes, was searched.", "structures_and_vibrations": "B3LYP-D4 in PySCF, in a C-PCM continuum of water with SMD's radii (but at least 2 Å for metals), then converged the lowest candidates, followed each saddle downhill to both its ends by relaxations in short steps, and gave the vibrations, by differences of its forces. Its basis is def2-SVP on H to F, and def2-TZVP on heavier atoms without the main groups' f functions, with diffuse functions on N, chalcogens and halogens. Every structure, vibration and energy here is from DFT or beyond. ", "energies": "Final energies are single points by PySCF, in the def2-TZVPD basis with density fitting, in SMD's continuum of water at 25 °C, with SMD18's radii for Br and I and at least 2 Å for each metal. Elements past Kr have def2's scalar-relativistic core potentials, and there is no other relativity, no spin–orbit coupling and no counterpoise correction. The second continuum is C-PCM, with 1.2 times the van der Waals radii (1.32 Å for H, and at least 2.4 Å for metals) and no surface tensions. The values in a vacuum are on the same structures. There most ions with two or more negative charges don't bind their last electrons, which only the basis holds in. CCSD(T) is a composite estimate of its basis limit in a vacuum, with ωB97M-V's solvation energy added: Hartree–Fock in quadruple zeta, MP2's correlation extrapolated from triple and quadruple zeta (both by PySCF), and Psi4's DLPNO-CCSD(T) less its local MP2 in triple zeta, with its normal cut-offs, but for a tight one on pairs and looser ones on triples. The bases are jun-cc-pV(n+d)Z for H, B to F and Al to Cl, cc-pwCVnZ for the d block, and aug-cc-pwCVnZ less its highest diffuse shell for the heavier p block, with core potentials from Cu on. The d block's outer cores and the heavier p block's d shells are correlated, and other cores are frozen. On 14 small reactions of ours, the local approximation was 0.014 eV (0.6% of their mean size) from canonical CCSD(T) on average, and at most 0.04 eV (3%), and bound every complex a little too weakly.", "charges_and_bond_orders": "Charges, Wiberg's bond orders (both in intrinsic atomic orbitals) and frontier levels are ωB97M-V's in SMD. Atoms are numbered by their lines in that point's own structure, and angles are in degrees.", "free_energies": "A free energy adds to each method's energy the zero-point and thermal terms of a rigid rotor and harmonic oscillator, with Grimme's free-rotor entropy for soft modes, at 1 mol/L. Each state is the lowest arrangement that was found for it, with no symmetry number or entropy of conformers, so values are for one bond. Changes of conformer and of hydrogen bonds, the moves of protons away from an intermediate's centre or within the reactants' and products' complexes, and a metal's uptake of water are all taken to be fast.", "barriers_and_rates": "The barrier is the largest rise in free energy along the path, from the separate reactants, their complex, or any intermediate that is reached before that rise's top. B3LYP-D4, with estimated thermal terms, judges which minima off the path are so reached. But where such a minimum seemed deep enough to raise the barrier, and its way in lay within about 30 kJ/mol of that top, ωB97M-V at 25 °C settles it for all methods. Every method's barrier is along the path that is lowest by ωB97M-V, which needn't be its own lowest. Rates are Eyring's, with no tunnelling or recrossing. The continuum is that of pure water at 25 °C at every temperature, which is a rough stand-in for a hot or concentrated bath, and its own entropy is counted in the energy. Bringing molecules together costs a gas's entropy here, so a barrier from the separate reactants probably grows too fast with temperature, by roughly 15 kJ/mol in 100 K, and these rates give no reliable activation energy."}, "known_errors": "These calculations missed their check against measurements, in every method. On 31 measured rates of molecules in water, ωB97M-V's barriers are 13 kJ/mol (17%) off on average, which is over a hundredfold in rate. It orders 49 of 53 clearly different pairs of molecules' rates rightly, but its differences are about as far off as the measured ones are large. Against 19 etch rates of Si, Ge and their compounds, each taken as one site's barrier, it's 27 kJ/mol (30%) off, and orders only 16 of 21 clear pairs rightly, so it doesn't predict selectivities. Its 22 activation energies are 30 kJ/mol (51%) too low on average. No molecule tested an oxidation, fluoride's attack on Si, or any bond of Si or Ge but Si–O, and nothing tested HfO₂, ZrO₂, a low-k film or any III–V compound but AlN. In our own tests, three new searches in place of the one, with an earlier and less thorough way of following them up, moved 102 barriers by 4 kJ/mol (6%) on average, 13 of them by over 10, and by at most 26. Converging and vibrating the structures again in a triple-zeta basis on every atom moved 21 smaller cases' barriers by 1.2 kJ/mol (1.4%) on average, and by at most 4. The forces leave out the grid's response. Adding it, on a finer grid, moved 34 structures' free energies by 0.3 kJ/mol on average (0.4% of a typical barrier), and by at most 3.", "separate_reactants": {"about": "The zero of every level is the cluster alone at 1 mol/L, and the etchant together with its waters at 1 mol/L, each in the continuum. The etchant's waters are arranged as in a further search, for forms with fewer hydrogen bonds, whose softer vibrations lower the free energy. ", "cluster": {"centre": "Si3", "centre's_charge": 1.86, "centre's_neighbours": [{"atoms": "Si3–C2", "group": "CH₂(N), which leaves", "length_ang": 1.859, "bond_order": 0.76, "charge": -0.59}, {"atoms": "Si3–O4", "group": "OH", "length_ang": 1.649, "bond_order": 0.75, "charge": -0.92, "hydrogen_bonds_accepted": 0, "angle_from_the_leaving_atom": 106}, {"atoms": "Si3–O5", "group": "OH", "length_ang": 1.647, "bond_order": 0.75, "charge": -0.92, "hydrogen_bonds_accepted": 0, "angle_from_the_leaving_atom": 113}, {"atoms": "Si3–O6", "group": "OH", "length_ang": 1.646, "bond_order": 0.75, "charge": -0.91, "hydrogen_bonds_accepted": 0, "angle_from_the_leaving_atom": 113}], "highest_filled_eV": -9.336, "lowest_empty_eV": 0.728}, "etchant_with_its_waters": {"molecules": "HF₂⁻ + 3 H₂O", "highest_filled_eV": -11.33, "imaginary_modes_counted_as_real_per_cm": ["52i"]}}, "mechanism": "associative: the centre takes a new group, and the bond breaks afterwards", "lowest_path_found": [{"point": "the reactants' complex", "molecules": "SiCH₈NO₃⁺ + 2 F⁻ + 3 H₂O", "free_energy_at_25_C_kJ_per_mol": {"ωB97M-V": -8.6, "PBE0-D3(BJ)": -19.1, "r²SCAN-D4": -27.3, "LC-ωPBE-D3(BJ)": -9.2, "CCSD(T)": -3.5, "ωB97M-V in C-PCM": -9.1}, "energy_without_thermal_terms_by_ωB97M-V_kJ_per_mol": -102.3, "centre": "Si3", "centre's_charge": 1.84, "centre's_neighbours": [{"atoms": "Si3–C2", "group": "CH₂(N), which leaves", "length_ang": 1.892, "bond_order": 0.71, "charge": -0.61}, {"atoms": "Si3–O4", "group": "OH", "length_ang": 1.651, "bond_order": 0.73, "charge": -0.92, "hydrogen_bonds_accepted": 0, "angle_from_the_leaving_atom": 107}, {"atoms": "Si3–O5", "group": "OH", "length_ang": 1.622, "bond_order": 0.8, "charge": -0.96, "hydrogen_bonds_accepted": 0, "angle_from_the_leaving_atom": 113}, {"atoms": "Si3–O6", "group": "OH", "length_ang": 1.633, "bond_order": 0.79, "charge": -0.96, "hydrogen_bonds_accepted": 0, "angle_from_the_leaving_atom": 109}]}, {"point": "saddle 1", "what": "Between the two ends of its descents, Si3–F8 forms.", "unstable_mode_per_cm": "178i", "that_mode_mostly_changes": ["Si3–F8"], "free_energy_at_25_C_kJ_per_mol": {"ωB97M-V": 16.1, "PBE0-D3(BJ)": 16.9, "r²SCAN-D4": 4.5, "LC-ωPBE-D3(BJ)": 20.1, "CCSD(T)": 24.1, "ωB97M-V in C-PCM": 18.3}, "energy_without_thermal_terms_by_ωB97M-V_kJ_per_mol": -79.8, "centre": "Si3", "centre's_charge": 1.81, "centre's_neighbours": [{"atoms": "Si3–C2", "group": "CH₂(N), which leaves", "length_ang": 1.891, "bond_order": 0.72, "charge": -0.58}, {"atoms": "Si3–O4", "group": "OH", "length_ang": 1.692, "bond_order": 0.65, "charge": -0.91, "hydrogen_bonds_accepted": 1, "angle_from_the_leaving_atom": 95}, {"atoms": "Si3–O5", "group": "OH", "length_ang": 1.649, "bond_order": 0.76, "charge": -0.92, "hydrogen_bonds_accepted": 0, "angle_from_the_leaving_atom": 118}, {"atoms": "Si3–O6", "group": "OH", "length_ang": 1.66, "bond_order": 0.74, "charge": -0.92, "hydrogen_bonds_accepted": 0, "angle_from_the_leaving_atom": 119}, {"atoms": "Si3–F8", "group": "F", "length_ang": 2.256, "bond_order": 0.2, "charge": -0.72, "hydrogen_bonds_accepted": 1, "angle_from_the_leaving_atom": 83}]}, {"point": "intermediate 1", "what": "an adduct", "molecules": "SiCH₈NO₃F + F⁻ + 3 H₂O", "free_energy_at_25_C_kJ_per_mol": {"ωB97M-V": 1.5, "PBE0-D3(BJ)": 3.7, "r²SCAN-D4": -9.3, "LC-ωPBE-D3(BJ)": 6.2, "CCSD(T)": 5.2, "ωB97M-V in C-PCM": 8.9}, "energy_without_thermal_terms_by_ωB97M-V_kJ_per_mol": -101.8, "centre": "Si3", "centre's_charge": 1.82, "centre's_neighbours": [{"atoms": "Si3–C2", "group": "CH₂(N), which leaves", "length_ang": 1.907, "bond_order": 0.69, "charge": -0.59}, {"atoms": "Si3–O4", "group": "OH", "length_ang": 1.748, "bond_order": 0.56, "charge": -0.92, "hydrogen_bonds_accepted": 1, "angle_from_the_leaving_atom": 93}, {"atoms": "Si3–O5", "group": "OH", "length_ang": 1.688, "bond_order": 0.68, "charge": -0.89, "hydrogen_bonds_accepted": 1, "angle_from_the_leaving_atom": 119}, {"atoms": "Si3–O6", "group": "OH", "length_ang": 1.683, "bond_order": 0.71, "charge": -0.92, "hydrogen_bonds_accepted": 0, "angle_from_the_leaving_atom": 118}, {"atoms": "Si3–F8", "group": "F", "length_ang": 1.817, "bond_order": 0.41, "charge": -0.65, "hydrogen_bonds_accepted": 1, "angle_from_the_leaving_atom": 90}]}, {"point": "saddle 2", "what": "Between the two ends of its descents, Si3–C2 breaks and H16 moves from O4 to C2.", "unstable_mode_per_cm": "332i", "that_mode_mostly_changes": ["C2–H16", "C2–Si3"], "free_energy_at_25_C_kJ_per_mol": {"ωB97M-V": 96.1, "PBE0-D3(BJ)": 95.2, "r²SCAN-D4": 82.1, "LC-ωPBE-D3(BJ)": 111.2, "CCSD(T)": 102.0, "ωB97M-V in C-PCM": 90.2}, "energy_without_thermal_terms_by_ωB97M-V_kJ_per_mol": 6.8, "centre": "Si3", "centre's_charge": 1.93, "centre's_neighbours": [{"atoms": "Si3–C2", "group": "CH₂(N), which leaves", "length_ang": 2.754, "bond_order": 0.17, "charge": -0.7}, {"atoms": "Si3–O4", "group": "OH", "length_ang": 1.655, "bond_order": 0.72, "charge": -0.93, "hydrogen_bonds_accepted": 1, "angle_from_the_leaving_atom": 74}, {"atoms": "Si3–O5", "group": "OH", "length_ang": 1.645, "bond_order": 0.74, "charge": -0.91, "hydrogen_bonds_accepted": 0, "angle_from_the_leaving_atom": 84}, {"atoms": "Si3–O6", "group": "OH", "length_ang": 1.628, "bond_order": 0.77, "charge": -0.95, "hydrogen_bonds_accepted": 1, "angle_from_the_leaving_atom": 83}, {"atoms": "Si3–F8", "group": "F", "length_ang": 1.643, "bond_order": 0.57, "charge": -0.62, "hydrogen_bonds_accepted": 0, "angle_from_the_leaving_atom": 172}], "other_changing_bonds": [{"atoms": "C2–H16", "length_ang": 1.912, "bond_order": 0.13}]}, {"point": "the products' complex", "molecules": "SiH₂O₃F⁻ + CH₆N⁺ + F⁻ + 3 H₂O", "free_energy_at_25_C_kJ_per_mol": {"ωB97M-V": -111.4, "PBE0-D3(BJ)": -114.0, "r²SCAN-D4": -129.7, "LC-ωPBE-D3(BJ)": -107.1, "CCSD(T)": -112.8, "ωB97M-V in C-PCM": -107.5}, "energy_without_thermal_terms_by_ωB97M-V_kJ_per_mol": -196.4, "centre": "Si3", "centre's_charge": 1.93, "centre's_neighbours": [{"atoms": "Si3–C2", "group": "CH₃(N), which leaves", "length_ang": 4.307, "bond_order": 0, "charge": -0.32}, {"atoms": "Si3–O4", "group": "OH", "length_ang": 1.633, "bond_order": 0.76, "charge": -0.97, "hydrogen_bonds_accepted": 0}, {"atoms": "Si3–O5", "group": "OH", "length_ang": 1.65, "bond_order": 0.72, "charge": -0.93, "hydrogen_bonds_accepted": 0}, {"atoms": "Si3–O6", "group": "O", "length_ang": 1.58, "bond_order": 0.95, "charge": -1.07, "hydrogen_bonds_accepted": 3}, {"atoms": "Si3–F7", "group": "F", "length_ang": 1.639, "bond_order": 0.58, "charge": -0.61, "hydrogen_bonds_accepted": 0}]}], "barrier": {"at_25_C_kJ_per_mol": {"ωB97M-V": 104.7, "PBE0-D3(BJ)": 114.3, "r²SCAN-D4": 109.5, "LC-ωPBE-D3(BJ)": 120.3, "CCSD(T)": 105.5, "ωB97M-V in C-PCM": 99.3}, "range_over_the_methods_kJ_per_mol": 21.0, "that_range_as_percent_of_ωB97M-V's_barrier": 20, "by_ωB97M-V_it_runs": "from the reactants' complex to saddle 2", "its_parts_by_ωB97M-V_kJ_per_mol": {"energy_in_a_vacuum": 51.5, "the_continuum": 57.6, "zero_point_energy": -4.8, "thermal_enthalpy": -0.1, "minus_T_times_entropy": 0.4}, "the_same_rise_by_the_structures'_B3LYP-D4_kJ_per_mol": 134.7}, "rates": [{"celsius": 25, "barrier_by_ωB97M-V_kJ_per_mol": 104.7, "log10_of_the_rate_per_second_with_1_mol_per_L_of_etchant": {"ωB97M-V": -5.5, "PBE0-D3(BJ)": -7.2, "r²SCAN-D4": -6.4, "LC-ωPBE-D3(BJ)": -8.3, "CCSD(T)": -5.7, "ωB97M-V in C-PCM": -4.6}, "log10_of_the_dilute_rate_constant_from_the_separate_reactants_by_ωB97M-V_L_per_mol_s": -4.0}, {"celsius": 80, "barrier_by_ωB97M-V_kJ_per_mol": 109.2, "log10_of_the_rate_per_second_with_1_mol_per_L_of_etchant": {"ωB97M-V": -3.3, "PBE0-D3(BJ)": -4.0, "r²SCAN-D4": -3.3, "LC-ωPBE-D3(BJ)": -5.5, "CCSD(T)": -4.2, "ωB97M-V in C-PCM": -2.4}}], "net_reaction": {"about": "That bond's reaction with the neutral reagent, between separate molecules in the continuum with no explicit water, each at 1 mol/L but for water, which is pure. Against eight measured equilibria, ωB97M-V's net reactions are 28 kJ/mol (109%) too favourable for the four in which HF replaces a borate's OH, and 6 (47%) off on average for the rest. Against the NBS tables (Wagman et al., J. Phys. Chem. Ref. Data 11, Suppl. 2, 1982), ωB97M-V in SMD hydrates a lone HF 14 kJ/mol (43%) too weakly, and a water 4 kJ/mol (16%) too strongly, which by itself makes the side with HF too high.", "smiles": "F + NC[Si](O)(O)O >> CN + O[Si](O)(O)F", "free_energy_at_25_C_kJ_per_mol": {"ωB97M-V": -152.2, "PBE0-D3(BJ)": -146.1, "r²SCAN-D4": -158.9, "LC-ωPBE-D3(BJ)": -146.6, "CCSD(T)": -154.6, "ωB97M-V in C-PCM": -150.6}, "energy_without_thermal_terms_by_ωB97M-V_kJ_per_mol": -147.4}, "other_saddles_or_held_points": {"about": "These are the structures' own B3LYP-D4 energies, with no thermal terms, above the reactants' complex. None is on the paths above.", "list": [{"between": ["the reactants' complex", "an adduct"], "is_a_saddle": true, "energy_kJ_per_mol": 106.9, "changing_bonds_ang": ["Si–F 2.35", "O–H 1.40", "F–H 1.02"]}]}, "starts_in_the_search": 8143, "doubts": ["Some of these results are doubtful; see the notes after them."], "series": ["Si(OH)₃ bound to an organic group, in which what changes is the group that leaves", "Si(OH)₃–CH₂NH₂ with each etchant"], "structures_ang": {"the separate cluster": ["N -0.840 1.731 0.264", "C -0.399 0.488 0.921", "Si 0.511 -0.626 -0.256", "O -0.550 -0.947 -1.476", "O 1.914 0.025 -0.823", "O 1.071 -2.001 0.455", "H -1.532 1.530 -0.459", "H -1.305 2.343 0.937", "H -1.221 -0.082 1.403", "H 0.308 0.742 1.729", "H -0.250 -1.458 -2.244", "H 1.867 0.894 -1.250", "H 0.427 -2.638 0.799"], "the reactants' complex": ["N 0.970 -1.344 0.922", "C 2.089 -0.407 0.612", "Si 1.581 1.272 -0.098", "O 2.869 2.289 0.085", "O 1.377 1.246 -1.707", "O 0.274 1.827 0.707", "F -0.611 0.178 -2.770", "F -0.815 0.139 2.258", "O -0.847 -1.860 -1.151", "O -2.657 -0.657 0.633", "O -2.704 1.214 -1.496", "H 0.410 -1.605 0.072", "H 1.316 -2.212 1.346", "H 2.644 -0.236 1.548", "H 2.777 -0.909 -0.084", "H 3.122 2.535 0.987", "H 0.559 0.812 -2.133", "H -0.195 1.217 1.359", "H 0.285 -0.899 1.585", "H -1.578 -1.557 -0.569", "H -0.747 -1.123 -1.813", "H -3.414 -1.036 1.103", "H -2.008 -0.359 1.333", "H -1.929 0.864 -2.001", "H -2.773 0.609 -0.728"], "saddle 1": ["N -0.120 1.659 1.153", "C -0.783 0.344 1.351", "Si -1.437 -0.520 -0.198", "O -1.460 -2.068 0.486", "O -0.380 -0.764 -1.441", "O -3.049 -0.402 -0.578", "F 2.162 1.404 -0.116", "F -1.571 1.585 -0.996", "O 1.145 -2.897 1.195", "O 2.872 -1.075 -0.029", "O 0.706 1.706 -2.311", "H -0.004 2.169 2.034", "H 0.837 1.557 0.695", "H -1.634 0.486 2.036", "H -0.072 -0.324 1.857", "H -1.954 -2.749 0.006", "H -0.015 0.026 -1.891", "H -3.222 0.460 -0.992", "H -0.697 2.212 0.499", "H 0.230 -2.649 0.943", "H 1.717 -2.228 0.754", "H 2.982 -1.346 -0.952", "H 2.593 -0.113 -0.074", "H -0.171 1.880 -1.891", "H 1.325 1.646 -1.538"], "intermediate 1": ["N 0.087 1.661 1.149", "C -0.562 0.323 1.275", "Si -1.370 -0.424 -0.281", "O -1.418 -2.028 0.411", "O -0.389 -1.010 -1.524", "O -3.048 -0.366 -0.407", "F 2.374 1.365 -0.084", "F -1.325 1.203 -1.089", "O 1.054 -2.966 1.260", "O 2.289 -1.205 -0.599", "O 1.038 2.188 -2.219", "H 0.263 2.085 2.066", "H 1.028 1.581 0.649", "H -1.348 0.398 2.044", "H 0.197 -0.366 1.667", "H -2.109 -2.150 1.076", "H -0.191 -0.345 -2.199", "H -3.373 0.469 -0.772", "H -0.500 2.306 0.611", "H 0.143 -2.684 1.005", "H 1.622 -2.373 0.723", "H 1.398 -1.245 -1.006", "H 2.381 -0.241 -0.368", "H 0.145 1.929 -1.924", "H 1.613 1.896 -1.466"], "saddle 2": ["N 1.085 -1.083 0.921", "C 0.694 -0.111 2.005", "Si 0.291 2.164 0.507", "O -1.211 1.594 0.906", "O 1.215 2.871 1.669", "O 1.156 1.348 -0.604", "F -0.027 0.575 -2.676", "F -0.161 3.527 -0.291", "O 0.620 -1.989 -2.550", "O -1.240 -2.201 -0.377", "O -2.238 0.149 -1.317", "H -1.458 0.321 -1.911", "H 0.245 -1.544 0.520", "H 1.628 0.140 2.540", "H 0.082 -0.688 2.722", "H -0.887 0.818 1.465", "H 1.529 2.244 2.337", "H 0.692 1.058 -1.464", "H 1.733 -1.831 1.199", "H 0.409 -1.025 -2.643", "H 0.017 -2.279 -1.839", "H -1.915 -2.807 -0.037", "H -1.725 -1.392 -0.695", "H 1.513 -0.561 0.144", "H -2.047 0.703 -0.530"], "the products' complex": ["N 1.447 -0.740 -0.244", "C 1.713 -1.968 0.535", "Si -1.821 0.487 0.712", "O -0.772 0.886 1.898", "O -3.051 -0.371 1.400", "O -1.222 -0.266 -0.541", "F -2.501 1.900 0.237", "F 1.598 1.506 1.189", "O 1.171 3.090 -0.821", "O -0.283 1.367 -2.516", "O -1.587 -2.874 -0.963", "H 0.415 -0.635 -0.458", "H 1.688 0.129 0.301", "H 1.116 -1.936 1.456", "H 1.427 -2.847 -0.057", "H 0.162 1.164 1.644", "H -3.431 -0.035 2.225", "H 0.231 2.003 -1.971", "H 1.968 -0.728 -1.126", "H 0.592 3.801 -0.508", "H 1.338 2.518 -0.020", "H 2.779 -2.022 0.788", "H -0.676 0.756 -1.843", "H -1.471 -1.898 -0.791", "H -0.830 -3.287 -0.524"]}, "notes_on_the_results": {"doubts": ["The structures' own method gives a barrier 30 kJ/mol higher, so ωB97M-V's own saddle may lie elsewhere."]}, "run_times": ["search by a learned potential (OrbMol-v2) plus a model of solvation (25 atoms): 961 s on 32 vCPUs (AMD EPYC).", "convergence of saddles, with the descents to their ends, by B3LYP-D4 in C-PCM water, in PySCF, 8 runs (25 atoms): 43 to 686 s each on 8 vCPUs (AMD EPYC, Intel Xeon).", "relaxation of the lowest candidates by B3LYP-D4 in C-PCM water, in PySCF, 3 runs (25 atoms): 337 to 392 s each on 8 vCPUs (AMD EPYC).", "vibrations by B3LYP-D4 in C-PCM water, in PySCF, 5 runs (25 atoms): 470 to 714 s each on 16 vCPUs (AMD EPYC, Intel Xeon).", "search by a learned potential (OrbMol-v2) plus a model of solvation, 2 runs (12 to 13 atoms): 78 to 333 s each on 16 vCPUs (AMD EPYC).", "relaxation of the lowest candidates by B3LYP-D4 in C-PCM water, in PySCF, 5 runs (2 to 13 atoms): 12 to 154 s each on 4 vCPUs (AMD EPYC).", "vibrations by B3LYP-D4 in C-PCM water, in PySCF, 5 runs (2 to 13 atoms): 7 to 248 s each on 4 vCPUs (AMD EPYC, Intel Xeon).", "search by a learned potential (OrbMol-v2) plus a model of solvation, 3 runs (2 to 8 atoms): 11 to 142 s each on 4 vCPUs (AMD EPYC).", "def2-TZVPD single points in PySCF, in four functionals in SMD water, and in ωB97M-V also in C-PCM and a vacuum, 10 runs (2 to 25 atoms): 11 to 1,045 s each on 4 vCPUs (AMD EPYC, Intel Xeon)."]}